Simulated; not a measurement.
{"formula": "Na2InSbSe4", "space_group": "P2/m", "property": "relaxed structure and formation energy", "method": {"name": "r²SCAN+rVV10", "program": "dft"}, "notes": ["A learned potential took the relaxation's first steps, and DFT finished it. No distortion of lower symmetry was looked for, except any that an order of spins or orbitals brings, so the crystal may be unstable against one.", "The values with spin–orbit coupling rest on a further run, with no atom moved. All the others leave it out.", "The hull is built from a list of measured and predicted phases of these elements, in the same method. Most of those were relaxed by a learned potential and then loosely by DFT, which in a few left the potential's cell as it was.", "A label such as Na1 counts that element's sites, in the structure's order.", "The formation energy is relative to bcc Na, fcc In, rhombohedral Sb and trigonal Se.", "Our list of phases has no other structure of this formula, so none was compared.", "Without spin–orbit coupling, a narrow gap in r²SCAN+rVV10 of a compound of Sb, Te, Hg or Tl can be too wide as well as too narrow."], "caution": "Some of these results are doubtful; see the notes after them.", "structure": {"cell": {"a": 6.997, "b": 4.037, "c": 7.332, "beta": 108.55}, "sites": [["Na", "1a", 0, 0, 0], ["Na", "1e", 0.5, 0.5, 0], ["In", "1f", 0, 0.5, 0.5], ["Sb", "1g", 0.5, 0, 0.5], ["Se", "2m", 0.2328, 0, 0.7263], ["Se", "2n", 0.247, 0.5, 0.2666]], "relaxed_in": "r²SCAN+rVV10", "before_relaxation": {"source": "a calculated one from the Alexandria database", "space_group": "P2/m", "cell": {"a": 7.086, "b": 4.092, "c": 7.477, "beta": 108.45}, "sites": [["Na", "1a", 0, 0, 0], ["Na", "1e", 0.5, 0.5, 0], ["In", "1f", 0, 0.5, 0.5], ["Sb", "1g", 0.5, 0, 0.5], ["Se", "2m", 0.2325, 0, 0.7237], ["Se", "2n", 0.2489, 0.5, 0.2699]]}}, "values": {"formation_energy_eV_per_atom": -0.862, "energy_above_hull_meV_per_atom": 21, "cohesive_energy_eV_per_atom": 3.18, "band_gap_eV": 0.61, "gap_is_direct": false, "least_direct_gap_eV": 1.41, "density_g_per_cm3": 5.06, "volume_Å3_per_atom": 24.55, "magnetic_order": "none", "formation_energy_with_spin_orbit_eV_per_atom": -0.857, "band_gap_with_spin_orbit_eV": 0.6, "least_direct_gap_with_spin_orbit_eV": 1.36, "dimensions_of_bonding": 3, "is_polar": false, "nearest_neighbours_Å": {"In–Se": 2.79, "Sb–Se": 2.87, "Na–Se": 2.96}, "neighbours": {"Na1": "6 Se at 2.96 Å [NaSe₆ octahedron, angles 83 to 97°]", "Na2": "6 Se at 3.03 Å [NaSe₆ octahedron, angles 83 to 97°]", "In": "6 Se at 2.79 Å [InSe₆ octahedron]", "Sb": "6 Se at 2.87 Å [SbSe₆ octahedron]", "Se1": "2 In at 2.79 Å, 1 Sb at 2.87 Å and 3 Na (1 at 2.96 and 2 at 3.03 Å)", "Se2": "1 In at 2.79 Å, 2 Sb at 2.87 Å and 3 Na (2 at 2.96 and 1 at 3.03 Å)"}, "lowest_mixture_of_other_formulas": [{"formula": "NaInSe2", "space_group": "R-3m", "share_of_atoms": 0.5, "formation_energy_eV_per_atom": -1.013, "structure_is_from": "the Materials Project"}, {"formula": "NaSbSe2", "space_group": "C2/c", "share_of_atoms": 0.5, "formation_energy_eV_per_atom": -0.751, "structure_is_by_analogy": true}], "energy_above_that_mixture_meV_per_atom": 21}, "notes_on_the_results": {"notes": ["With a gap as narrow as this crystal's, r²SCAN+rVV10 can put the wrong valley lowest, as it does in Ge.", "Through its 6 Se, Na1 shares edges with 6 Na, 4 In and 2 Sb, and corners with 6 Sb. Through its 6 Se, Na2 shares edges with 6 Na, 2 In and 4 Sb, and corners with 6 In. Through its 6 Se, In shares edges with 6 Na, 2 In and 4 Sb, and corners with 6 Na. Through its 6 Se, Sb shares edges with 6 Na, 4 In and 2 Sb, and corners with 6 Na.", "No moments survive from a start with parallel spins.", "The band gap is indirect, from a point near k = (0.5, 0.15, 0) to the zone-boundary point k = (0.5, 0.5, −0.5). The least direct gap lies at the zone-boundary point k = (0.5, 0, 0). Here k is in the reciprocal axes of the conventional cell."], "on_the_method": {"known_error": "On compounds with a large volume per atom in our tests, it missed measured formation enthalpies by 0.06 eV per atom and volumes by 1.7% on average. Its competing phases and elements may have used any of our builds. Put on one zero, their energies agreed within 0.13 meV per atom in nine of ten, but about one magnetic run in fifty ended in another state."}}, "run_times": {"relaxation_and_ground_state": ["The learned potential PET-MAD, first guess at the structure, which DFT may not use (8 atoms): 14 s on 4 vCPUs (AMD EPYC).", "r²SCAN+rVV10 single point, 3 runs (8 atoms): from 9 s (54 k-points) to 23 s (200 k-points) on 4 vCPUs (Intel Xeon), summing to 46 s.", "r²SCAN+rVV10 relaxation (8 atoms, 100 k-points, 5 steps): 6 s on 16 vCPUs (AMD EPYC).", "r²SCAN+rVV10 single point with band energies (8 atoms, 120 k-points, bands at 193 k-points): 17 s on 16 vCPUs (Intel Xeon).", "r²SCAN+rVV10 single point with band energies (8 atoms, 120 k-points, bands at 34 k-points): 18 s on 4 vCPUs (Intel Xeon).", "r²SCAN+rVV10+SOC single point with band energies (8 atoms, 54 k-points, bands at 13 k-points): 7 s on 16 vCPUs (AMD EPYC).", "Together these used 13 vCPU-minutes."]}}